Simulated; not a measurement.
{"fragment": "RhCl3", "formula": "RhCl3", "covered_by": "CH3*, 7 in the cell, or 7.0 a nm²", "face": "Rh(111)", "about": "Part of a network of reactions for the thermal atomic layer deposition of Rh on itself. The slab was cut from the crystal at rev-vdW-DF2's lattice (a = 3.811 Å), and is 6.6 Å thick, with its lowest 50% of atoms held. In rev-vdW-DF2's tests of this slab with Cl, CO and an adatom, a finer k-mesh than the energies' moved an energy of adsorption by up to 0.01 eV (0.6%), a wider cell (where the site was the same) by 0.04 eV (2.1%), and more held layers by 0.06 eV (3.0%), where the percentages are of those energies' mean size. The clean slab has no moment in rev-vdW-DF2, but r²SCAN+rVV10 has a magnetic state that is 3 meV an atom lower, which isn't used.", "method": "Plane-wave PAW DFT in our DFT code. rev-vdW-DF2 made the structures and vibrations, from starts that learned potentials proposed, and r²SCAN+rVV10, optB88-vdW and RPBE are single points on those structures. optB88-vdW is close kin to rev-vdW-DF2, so their agreement shows little. RPBE has no dispersion, so it binds large fragments too weakly, to the slab and to each other. A star marks what is adsorbed. Energies are electronic, with no zero-point energy unless they say so. PET-MAD ran with D3 dispersion. The slab is Rh64, with its lowest 32 atoms held, in a cell of 1.01 nm² by 25 Å, with a dipole correction. Its k-mesh is 2×2 shifted for structures and 3×3 shifted for energies, which are extrapolated from a Gaussian smearing of 0.2 eV. Each energy had a search for lower electronic states. rev-vdW-DF2's also tested for a magnet, and the other methods have spin only where it found one. In a bond or a structure the slab's atoms are marked (s) and the layer's (l), and z is from the slab's highest atom under the layer alone. Atoms count as bonded within 1.22 times the sum of their covalent radii plus 0.1 Å, and hollows of different stacking aren't told apart. Wavenumbers are with the slab held still, so by the reduced mass the stretch of a bond to one of its atoms is too low, by up to about half where that atom is much the lighter. The layer is held still too, so the stretch of a heavy atom's bond to one of its light atoms can be several times too low. The layer's copies are spectators, and whatever the equation names is added to them. Every structure has that same count, which stay whole on the slab but are arranged anew, and its energy is taken against the layer alone, as its own search arranged it, which needn't be the lowest way. What is added can squeeze the spectators into the rest of a small cell, which can cost more than on a wide face at this coverage. Only a metal atom that is added, bare or in a complex, may bond to spectators, and not if one of its ligands is their like. Any other bond to one counts as another species, and so as another step. Whether such a layer would form, or last at a process's temperature, isn't tested here.", "the_layer_alone_in_rev-vdW-DF2": {"copies_by_their_bonds": {"C to 3 Rh": 4, "C to 1 Rh": 3}}, "known_errors": ["Against 9 binding energies of H, O and small molecules on Ru, Rh and Ir, derived from measurements, the mean absolute error was 0.33 eV (29% of the mean size) in rev-vdW-DF2, 0.49 (43%) in r²SCAN+rVV10, 0.33 (29%) in optB88-vdW and 0.29 (25%) in RPBE. In rev-vdW-DF2, all of them were too strong. RPBE's error is mostly that of NH₃ and two alkanes, which it binds too weakly or not at all. In rev-vdW-DF2, 7 differences between them of over 0.2 eV (0.61 on average) were 25% off, and 100% had the right sign. So rev-vdW-DF2 missed our pass mark (0.2 eV and 25%, with differences under 50% off and 85% right in sign). Trends between faces are barely tested. No measured case had a halogen, a precursor or a large ligand, or was on Mo or a compound.", "In all 26 whole reactions that were checked against tabulated enthalpies (of metal halides, carbonyls and RuO₄), all four methods put the way from the gaseous precursor to the film too far uphill, by a mean 1.6 to 1.9 eV a molecule (47% to 57% of the mean size). Their spread doesn't show this error, and how it's shared among the steps is unknown.", "That check is of clean faces. Among spectators only two values were checked, water's binding among O on Ru and CO's barrier to burning among O on Rh (with 0.44 of a layer, against the measured 0.5), and the mean absolute error was 0.18 eV (20% of the mean size) in rev-vdW-DF2, 0.33 (37%) in r²SCAN+rVV10, 0.18 (21%) in optB88-vdW and 0.27 (30%) in RPBE. These are too few for a pass.", "A lower arrangement may exist. A fragment that is no step's reactant has seldom had such a start.", "Of 161 random states and tops on covered faces, a search twice as long from another seed found one lower by over 0.1 eV for 29 (18%), by 1.12 eV at most, and only a higher one for 25. It found one for 1 of the 2 that had none.", "In 14 random cases with no spin in the narrower cells, VASP's r²SCAN+rVV10 gave the saddles' heights over their two ends within 0.008 eV of this program's on average (1.0% of their mean size), and 0.04 eV at worst."], "search": "The learned potential PET-MAD relaxed 56 starts, and then 48 changes to the lowest. The starts brought the free molecule down onto the layer or into a hole in it, or took its poses from the clean face, so a lower form may lie behind a barrier. Some were set aside, as a spectator rose out of contact with the slab (7 starts); a spectator broke up (2 starts). Another learned potential relaxed the lowest again. DFT relaxed 6 of the proposed structures.", "reaction": "RhCl3(g) → RhCl3*", "its_energy_eV": {"covered": {"rev-vdW-DF2": -3.62, "r²SCAN+rVV10": -3.86, "optB88-vdW": -3.72, "RPBE": -1.34, "range": "2.52 eV, 80% of their mean size (0.24 eV without RPBE)", "signs": "agree"}, "clean": {"rev-vdW-DF2": -4.92, "r²SCAN+rVV10": -5.32, "optB88-vdW": -4.88, "RPBE": -3.1}}, "rise_from_the_clean_face_eV": {"rev-vdW-DF2": 1.3, "r²SCAN+rVV10": 1.46, "optB88-vdW": 1.16, "RPBE": 1.76, "range": "0.60 eV, 42% of their mean size (0.30 eV without RPBE)", "signs": "agree"}, "entrance": "PET-MAD pressed the molecule through the layer onto the slab and lifted it off in several ways, and DFT relaxed only the highest point of the lowest one or two, with the height of its centre held and springs that keep its bonds from stretching far, which can raise it. A point whose layer then moved by over 0.8 Å is passed over, so the easiest way in may be lower. It lay 2.5 Å from the slab, and at -1.36 eV against the free molecule in rev-vdW-DF2. So no clear barrier over the gas was seen, but the potential may hide one further in. The layer moved by up to 0.3 Å in that relaxation, so a point further in may lie higher.", "in_rev-vdW-DF2": {"bonded": "Rh to 3 Rh; Cl to 2 Rh (×2)", "bonded_on_the_clean_face": "Rh to 3 Rh; Cl to 1 Rh (×3)", "bonds_to_the_slab_Å": {"Rh1–Rh(s)": [2.53, 2.69, 2.7], "Cl2–Rh(s)": [2.4, 2.75], "Cl4–Rh(s)": [2.4, 2.74]}, "own_bonds_Å": {"Rh1–Cl2": 2.34, "Rh1–Cl3": 2.29, "Rh1–Cl4": 2.34}, "bader_charge_e": -0.74, "bader_charges_e": {"Rh1": 0.42, "Cl2": -0.36, "Cl3": -0.44, "Cl4": -0.36}, "work_function_eV": {"the_layer_alone": 4.25, "with_it": 5.64}, "wavenumbers_cm-1": "28 61 86 101 126 128 152 216 222 271 284 336", "to_the_nearest_spectators_Å": ["Cl4–H(l) 2.72", "Rh1–H(l) 2.82", "Rh1–H(l) 2.82"], "structure_Å": "Rh1 0.00 0.00 2.00; Cl2 1.44 -1.84 2.05; Cl3 -0.05 -0.04 4.29; Cl4 -0.89 2.16 2.05; Rh(s) -1.52 0.63 -0.13; Rh(s) -0.22 -1.65 -0.13; Rh(s) 1.17 0.67 -0.14; Rh(s) 2.50 -1.68 -0.09; Rh(s) -0.20 3.00 -0.09; H(l) -3.39 3.23 1.97; H(l) 1.78 2.15 2.38; H(l) 2.75 0.50 2.39"}, "doubts": ["Some of these results are doubtful; see the notes after them."], "notes_on_the_results": {"doubts": ["In rev-vdW-DF2 2 of 5 starts of RhCl3* on the clean face didn't stay as they were. The lowest of those became RhCl2* + Cl*, 0.22 eV below the given state, which may be short-lived.", "On PET-MAD 87 of 112 starts of RhCl3* on the clean face broke up, so it may split as it lands. Its state is only the lowest that stayed whole."]}, "run_times": ["a search for a fragment's layers with the learned potential PET-MAD (120 atoms): 3,478 s on 16 vCPUs (AMD EPYC).", "anneals by molecular dynamics, and relaxations with a learned potential, and not DFT (92 atoms): 90 s on one shared H100.", "relaxations with a learned potential, and not DFT, 2 runs (92 to 96 atoms): 1 to 2 s each on one shared H100.", "rev-vdW-DF2 relaxation of a slab in our DFT code, 10 runs (92 to 96 atoms): 47 to 466 s each on 16 vCPUs (AMD EPYC, Intel Xeon).", "rev-vdW-DF2 single point on a slab in our DFT code, with a search for lower electronic states, 6 runs (92 to 96 atoms): 32 to 1,054 s each on 16 vCPUs (AMD EPYC, Intel Xeon).", "a search for a fragment's poses with the learned potential PET-MAD (68 atoms): 788 s on 16 vCPUs (AMD EPYC).", "a search for a fragment's poses among spectators with the learned potential PET-MAD (96 atoms): 1,034 s on 16 vCPUs (AMD EPYC).", "r²SCAN+rVV10 single point on a slab in our DFT code, with a search for lower electronic states, 3 runs (92 to 96 atoms): 215 to 381 s each on 16 vCPUs (AMD EPYC, Intel Xeon).", "optB88-vdW single point on a slab in our DFT code, with a search for lower electronic states, 3 runs (92 to 96 atoms): 48 to 831 s each on 16 vCPUs (AMD EPYC, Intel Xeon).", "RPBE single point on a slab in our DFT code, with a search for lower electronic states, 3 runs (92 to 96 atoms): 51 to 480 s each on 16 vCPUs (AMD EPYC, Intel Xeon).", "rev-vdW-DF2 force constants of an adsorbate by finite differences in our DFT code (96 atoms): 334 s on 16 vCPUs (AMD EPYC).", "rev-vdW-DF2 relaxation with a molecule's height held in our DFT code, with the learned potential PET-MAD choosing the steps (96 atoms): 360 s on 16 vCPUs (Intel Xeon)."]}